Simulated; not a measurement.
{"formula": "Ba2In5As5", "space_group": "Pnma", "property": "band gap", "method": {"name": "HSE06, without phonons or spin–orbit coupling, but for the values that name the coupling", "program": "dft"}, "values": {"band_gap_eV": 0.6, "gap_type": "direct", "valence_top_at": "Γ", "conduction_bottom_at": "Γ", "least_direct_gap_eV": 0.6, "band_gap_with_spin_orbit_eV": 0.6}, "structure": {"cell": {"a": 17.584, "b": 4.295, "c": 18.008}, "sites": [["Ba", "4c", 0.0204, 0.25, 0.1213], ["Ba", "4c", 0.0423, 0.25, 0.631], ["In", "4c", 0.1577, 0.25, 0.312], ["In", "4c", 0.173, 0.25, 0.9418], ["In", "4c", 0.2894, 0.25, 0.6271], ["In", "4c", 0.3115, 0.25, 0.2791], ["In", "4c", 0.3291, 0.25, 0.9721], ["As", "4c", 0.0821, 0.25, 0.4429], ["As", "4c", 0.1036, 0.25, 0.8094], ["As", "4c", 0.3042, 0.25, 0.1259], ["As", "4c", 0.3861, 0.25, 0.5119], ["As", "4c", 0.3935, 0.25, 0.7367]], "relaxed_in": "r²SCAN+rVV10", "starting_structure": "a measured one from the Crystallography Open Database"}, "ground_state": {"method": "r²SCAN+rVV10", "program": "dft", "energy_above_hull_meV_per_atom": 0, "band_gap_eV": 0.39, "magnetic_order": "none"}, "notes_on_the_results": {"notes": ["Spin–orbit coupling doesn't change the gap in r²SCAN on this structure, and so is taken not to change HSE06's."], "on_the_method": {"known_error": "In our tests on 27 semiconductors to which it gave under 1 eV, HSE06 missed the measured gap by 0.2 eV on average."}}, "run_times": {"this_property": ["HSE06 single point with band energies (48 atoms, 4 k-points, bands at 2 k-points): 14 min on 32 vCPUs (AMD EPYC).", "r²SCAN single point (48 atoms, 8 k-points): 2.1 min on 4 vCPUs (AMD EPYC).", "r²SCAN single point (48 atoms, 32 k-points): 49 s on 16 vCPUs (AMD EPYC).", "r²SCAN single point with band energies, 2 runs (48 atoms, 16 k-points): 44 s (bands at 7 k-points) and 6.5 min (bands at 84 k-points) on 16 vCPUs (AMD EPYC).", "r²SCAN+SOC single point with band energies (48 atoms, 20 k-points, with a search for the band edges): 8.1 h on 16 vCPUs (AMD EPYC).", "Together these used 140 vCPU-hours.", "Of these, the runs added for a study of the band edges with spin–orbit coupling used 133 vCPU-hours."]}}